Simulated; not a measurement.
{"formula": "C9H6CoN6O2", "space_group": "C2/m", "property": "orbital make-up of the electronic states", "method": {"name": "r²SCAN+rVV10, with Löwdin's projections of the states", "program": "our DFT code", "known_error": "In our tests on 61 crystals, our DFT code and VASP agreed within 0.05 eV on a centre and 1 point on a share nine times in ten, but another choice of orbitals often changes a share by 10 to 60% of itself, and typically moves a centre by 0.1 eV, or by 0.3 for an early metal's d and 0.7 for a metal's p."}, "notes": ["Our DFT code projects the states on free atoms' orbitals, made orthogonal by Löwdin's method, and our own script averages over energy, so counts and shares are approximate.", "A shell's centre is the mean energy of the middle 80% of its filled states, over all its element's atoms, and its marks are the means around their 10% and 90% points. Its count includes its share of the bonds, so a formally empty shell has one too.", "Energies are from the valence-band top, and states are counted down to −12 eV. A shell may have gaps between its marks, so its centre is a mean and needn't be a level. Weight in a distant band can pull a mark far out, and the centre too.", "The shares of the highest filled and the lowest empty state are means over any states that are degenerate with them. Those within 0.3 eV can differ, since a flatter band nearby can outweigh that state.", "The rest of the states lies in shells that aren't named, such as most elements' outer s, or in no orbital, as between the atoms. Most metals' empty p shells aren't projected on, so their neighbours' counts and shares take in part of that weight.", "The remaining notes are on the crystal's structure and ground state.", "r²SCAN makes azides too stable beside N₂. So an azide can seem stable though the real one would release energy by giving off N₂.", "Without a U, the gap in r²SCAN+rVV10 of a compound with moments on an open d shell can be several times too narrow.", "r²SCAN+rVV10 can choose the wrong magnetic order, or give one to a crystal that really has none."], "caution": "Some of these results are doubtful; see the notes after them.", "values": {"filled_shells": {"Co 3d": {"electrons_per_atom": 7.2, "centre_eV": -1.94, "lower_mark_eV": -5.1, "upper_mark_eV": -0.1}, "C 2p": {"electrons_per_atom": 2.5, "centre_eV": -6.2, "lower_mark_eV": -10.4, "upper_mark_eV": -2.4}, "O 2p": {"electrons_per_atom": 4.8, "centre_eV": -4.42, "lower_mark_eV": -8.4, "upper_mark_eV": -1.8}, "N 2p": {"electrons_per_atom": 3.1, "centre_eV": -5.83, "lower_mark_eV": -9.2, "upper_mark_eV": -1.7}, "H 1s": {"electrons_per_atom": 0.7, "centre_eV": -7.65, "lower_mark_eV": -11.1, "upper_mark_eV": -4.6}}, "shares_within_0.3_eV_of_the_valence_band_top_percent": {"Co 3d": 77, "N 2p": 14, "O 2p": 4, "C 2p": 3, "the rest": 2}, "shares_within_0.3_eV_of_the_conduction_band_bottom_percent": {"Co 3d": 78, "C 2p": 11, "N 2p": 6, "O 2p": 3, "the rest": 2}, "shares_of_the_highest_filled_state_percent": {"Co 3d": 85, "O 2p": 9, "N 2p": 3, "C 2p": 2, "the rest": 1}, "shares_of_the_lowest_empty_state_percent": {"Co 3d": 81, "C 2p": 8, "N 2p": 6, "O 2p": 3, "the rest": 2}, "other_spins_edge_below_the_valence_band_top_eV": 0.16, "other_spins_edge_above_the_conduction_band_bottom_eV": 0.28, "top_and_bottom_have_opposite_spins": false}, "structure": {"cell": {"a": 14.228, "b": 7.04, "c": 11.25, "beta": 117.32}, "sites": [["Co", "4e", 0.25, 0.25, 0], ["C", "4i", 0.1247, 0, 0.3659], ["C", "4i", 0.1312, 0, 0.6169], ["C", "4i", 0.1443, 0, 0.7567], ["C", "8j", 0.1238, 0.1719, 0.4267], ["C", "8j", 0.1272, 0.1705, 0.5517], ["C", "8j", 0.1454, 0.1535, 0.1788], ["O", "8j", 0.151, 0.1596, 0.811], ["N", "4i", 0.1324, 0, 0.244], ["N", "4i", 0.3393, 0, 0.0259], ["N", "4i", 0.4301, 0, 0.1082], ["N", "4i", 0.4827, 0, 0.8114], ["N", "8j", 0.1646, 0.0976, 0.0814], ["H", "8j", 0.12, 0.3055, 0.3773], ["H", "8j", 0.1272, 0.3027, 0.6012], ["H", "8j", 0.1389, 0.2993, 0.2028]], "relaxed_in": "r²SCAN+rVV10", "starting_structure": "a measured one from the Crystallography Open Database"}, "ground_state": {"method": "r²SCAN+rVV10", "program": "our DFT code", "energy_above_hull_meV_per_atom": 270, "magnetic_order": "ferromagnetic", "kind_of_order_is_decided_in_this_method": false}, "notes_on_the_results": {"notes": ["What a shell has below the lowest energy that is counted, as in the 2s bands of N, O and F, is left out, so its count can be short. That limit may run through a band here, so the marks and centres of C 2p and H 1s may depend on it.", "The remaining notes are on the crystal's structure and ground state.", "The magnetic order is undecided, since the lowest states are too close to rank with confidence."]}, "run_times": {"this_property": ["Our DFT code, r²SCAN+rVV10 single point with density of states (48 atoms, 5×5×5 k-mesh, 10×10×10 k-mesh for the density of states, spin-polarised): 5.4 min on 16 vCPUs (AMD EPYC)."]}}